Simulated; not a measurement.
{"formula": "Y2Sc2BiP", "space_group": "I4mm", "property": "plasma frequency and Fermi velocity", "method": {"name": "r²SCAN", "program": "The DFT code and BoltzTraP2 26.3.1", "known_error": "In our tests on 28 metals, its plasma frequencies missed the measured ones by 13% in the median and were mostly too high, most of all in the magnets Fe and FeSn, at 1.7 and 2.6 times the measured."}, "notes": ["BoltzTraP2 interpolated the bands from 198 irreducible k-points. The sums over the Fermi surface are at 300 K, without spin–orbit coupling. The plasma frequency is Drude's, unscreened. All electrons are taken to have one mean free path λ, which isn't calculated. Correlations that make electrons heavier are left out.", "These are the figures of the magnetic order that is given, and can change much with that order.", "The remaining notes are on the crystal's structure and ground state.", "r²SCAN can give a metal moments that are too large, or that the real one lacks, and can choose the wrong order."], "structure": {"cell": {"a": 4.239, "c": 16.054}, "sites": [["Y", "2a", 0, 0, 0], ["Y", "2a", 0, 0, 0.3622], ["Sc", "4b", 0, 0.5, 0.1605], ["Bi", "2a", 0, 0, 0.8005], ["P", "2a", 0, 0, 0.5454]], "relaxed_in": "r²SCAN", "starting_structure": "a calculated one from the Open Quantum Materials Database"}, "values": {"plasma_frequency_eV": 2.19, "rms_fermi_velocity_1e5_m_per_s": 2.83, "resistivity_times_mean_free_path_1e-16_ohm_m2": 30.1, "lowest_plasma_frequency_eV": 0.46, "highest_plasma_frequency_eV": 2.66, "resistivity_times_mean_free_path_along_best_axis_1e-16_ohm_m2": 20.4, "resistivity_times_mean_free_path_along_worst_axis_1e-16_ohm_m2": 592}, "ground_state": {"method": "r²SCAN", "program": "dft", "energy_above_hull_meV_per_atom": 79, "magnetic_order": "antiferromagnetic"}, "notes_on_the_results": {"notes": ["The plasma frequency is 2.66 eV in the ab plane and 0.46 along c, with a root mean square of 2.19. On their own k-mesh, these sums have 0.55 states per eV and atom at the Fermi level.", "The resistivity times λ is 20.4 × 10⁻¹⁶ Ω m² in the ab plane and 592 along c, with a harmonic mean of 30.1."]}, "run_times": {"this_property": ["r²SCAN single point with band energies, 5 runs (12 atoms, 288 k-points, spin-polarised): from 43 s (bands at 84 k-points) to 2.3 min (bands at 320 k-points) on 16 vCPUs (Intel Xeon), summing to 6.7 min.", "BoltzTraP2, band interpolation and Boltzmann transport, 3 runs (12 atoms, 16 bands): from 3 s (40 irreducible k-points) to 5 s (198 irreducible k-points) on 4 vCPUs, summing to 12 s.", "Together these used 1.8 vCPU-hours."]}}